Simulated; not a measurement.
{"formula": "Bi6SnTe10", "space_group": "R-3m", "property": "Mössbauer parameters", "of": {"nucleus": "119Sn"}, "method": {"name": "r²SCAN+rVV10", "program": "dft", "known_error": "In our tests its isomer shifts missed 27 measured ones by 0.12 mm/s on average, and its splittings were typically a quarter off, and too large for tin(II)."}, "notes": ["The parameters are for atoms at rest. Velocities are for the γ ray of 23.87 keV. The splitting has the sign of eQVzz, for the excited level's tabulated quadrupole moment Q of −132 mb (Stone, IAEA, INDC(NDS)-0833, 2021).", "The isomer shift is against CaSnO₃ or SnO₂, from the density at the nucleus by a straight line that is fitted to the measured shifts of 27 sites. How well it ranks similar crystals hasn't been tested.", "Spin–orbit coupling is left out, which can move the gradients at and beside Bi, Sn and Te. In our tests it moved some heavy elements' by next to nothing, and Bi's in Bi₂Se₃ by over half.", "The remaining notes are on the crystal's structure and ground state.", "The ground state's band edges weren't searched for again with spin–orbit coupling, so its gap with that may be too wide. The ground state's two gaps alone don't show whether spin–orbit coupling has inverted the bands.", "Without spin–orbit coupling, the gap in r²SCAN+rVV10 of a compound of Pb, Bi or Po can be far wider than the real one, as it is in PbTe and Bi₂Te₃.", "With spin–orbit coupling a gap in r²SCAN+rVV10 is usually too narrow, unless the bands are inverted, so it needn't be nearer the real one than the gap without."], "structure": {"cell": {"a": 4.403, "c": 105.11}, "sites": [["Bi", "6c", 0, 0, 0.2356], ["Bi", "6c", 0, 0, 0.2961], ["Bi", "6c", 0, 0, 0.4698], ["Sn", "3a", 0, 0, 0], ["Te", "6c", 0, 0, 0.0534], ["Te", "6c", 0, 0, 0.1171], ["Te", "6c", 0, 0, 0.1806], ["Te", "6c", 0, 0, 0.351], ["Te", "6c", 0, 0, 0.4148]], "relaxed_in": "r²SCAN+rVV10", "starting_structure": "a guess, made by putting other elements into another crystal's structure, and relaxing or resizing it with learned potentials"}, "values": {"sites": {"Sn": {"isomer_shift_mm_per_s": 3.52, "quadrupole_splitting_mm_per_s": -0.04, "Vzz_1e21_V_per_m2": 0.52, "asymmetry": 0, "Vzz_axis": "along c"}}}, "ground_state": {"method": "r²SCAN+rVV10", "program": "dft", "energy_above_hull_meV_per_atom": 0, "magnetic_order": "none"}, "notes_on_the_results": {"notes": ["By Löwdin's projections, Sn's valence shell holds 1.88 s and 1.95 p electrons, of which the p orbital along the axis of Vzz holds 0.65 electrons, and the two across it 0.65 each on average. These counts move charge from anions to cations, so they compare only between sites with like neighbours, and to about 0.03 electron. In our tests an imbalance of under 0.2 electron followed the gradient poorly. In a few test crystals an s electron was worth about +3.6 mm/s of shift, and a p electron −0.4."]}, "run_times": {"this_property": ["r²SCAN+rVV10 single point with electric field gradients (17 atoms, 100 k-points): 18 s on 16 vCPUs (AMD EPYC).", "r²SCAN+rVV10 single point (17 atoms, 100 k-points): 27 s on 16 vCPUs (AMD EPYC).", "Together these used 12 vCPU-minutes."]}}